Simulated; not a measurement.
{"formula": "HfS2", "space_group": "P2_1/m", "property": "lattice thermal conductivity", "of": {"temperature_K": 600}, "method": {"name": "the phonons' Boltzmann equation with three-phonon, four-phonon and isotope scattering, and wave-like tunnelling between branches, on forces from r²SCAN", "program": "The DFT code, phono3py 4.13 and FourPhonon 1.3, with our own scripts for the force constants", "known_error": "In our test of r²SCAN near 300 K on 44 crystals that are bonded in three dimensions, it lay typically 13% above single crystals' measured values and 50% above polycrystals', and one in ten was off by a factor of 2."}, "notes": ["The conductivity is a mean over directions, for the perfect lattice as it is at 0 K, whether or not that survives to this temperature.", "The force constants were fitted to the forces in 244 randomly displaced supercells, with Born charges found by perturbation theory with r²SCAN.", "The strongest bonds set the cubic forces' share, which says little of a loosely held atom.", "The carriers' medians are weighted by the heat that each mode carries, and that of the free path needn't be the product of the other two. These medians follow whichever modes still carry the heat, so more scattering can raise them.", "Branches are counted from the lowest at each wavevector.", "The phonons' mesh has 1,989 wavevectors, and a listed mode's share of the heat is that of all its equivalent wavevectors together. The modes nearest Γ also stand for the longer waves that the mesh misses, so their shares, and those of the lowest frequencies, depend on the mesh.", "Tunnelling between branches is in the conductivity, and is left out of the shares of the heat and of the medians.", "An element's sites are numbered in the order in which the structure lists them.", "Wavevectors q are in the reciprocal axes of the conventional cell.", "The values leave out spin–orbit coupling.", "The remaining notes are on the crystal's structure and ground state.", "The gap in r²SCAN is typically 20 to 30% too narrow, by our tests."], "structure": {"cell": {"a": 5.064, "b": 3.813, "c": 6.559, "beta": 107.84}, "sites": [["Hf", "2e", 0.1412, 0.25, 0.274], ["S", "2e", 0.7253, 0.25, 0.4321], ["S", "2e", 0.7335, 0.25, 0.9334]], "relaxed_in": "r²SCAN", "starting_structure": "a calculated one from the Alexandria database"}, "values": {"conductivity_W_per_m_K": 4.2, "conductivity_by_axis_W_per_m_K": {"a": 2.8, "b": 4.7, "c": 5.1}, "isotopically_pure_conductivity_W_per_m_K": 4.3, "conductivity_in_100_nm_grains_W_per_m_K": 3.0, "conductivity_by_axis_within_one_100_nm_grain_W_per_m_K": {"a": 2.0, "b": 3.3, "c": 3.6}, "frequency_below_which_heat_is_carried_in_100_nm_grains_cm-1": {"50%": 68, "90%": 231}, "percent_of_heat_by_the_lowest_three_branches_in_100_nm_grains": 67, "lattice_thermal_diffusivity_mm2_per_s": 2.1, "isochoric_heat_capacity_MJ_per_m3_K": 2.01, "heat_carriers": {"median_free_path_nm": 26, "median_speed_km_per_s": 2.4, "median_lifetime_ps": 10, "percent_of_heat_capacity_that_carries_half_the_heat": 1.2}, "frequency_below_which_heat_is_carried_cm-1": {"50%": 58, "90%": 119}, "percent_of_heat_by_frequency_cm-1": {"0 to 50": 43, "50 to 100": 41, "100 to 150": 8, "150 to 200": 0, "200 to 250": 3, "250 to 300": 4, "over 300": 1}, "percent_of_heat_by_branch": {"1": 20, "2": 28, "3": 28, "4": 7, "5": 8, "6": 1, "7 to 18": 8}, "modes_that_carry_the_most_heat": [{"branch": 3, "at": "q = (0, 1/17, 0)", "equivalent_wavevectors": 2, "frequency_cm-1": 22, "speed_km_per_s": 4.3, "lifetime_ps": 100, "percent_of_heat": 2.8}, {"branch": 3, "at": "q = (0, 0, 1/9)", "equivalent_wavevectors": 2, "frequency_cm-1": 31, "speed_km_per_s": 5.2, "lifetime_ps": 49, "percent_of_heat": 2.2}, {"branch": 2, "at": "q = (0, 1/17, 1/9)", "equivalent_wavevectors": 4, "frequency_cm-1": 24, "speed_km_per_s": 3.0, "lifetime_ps": 80, "percent_of_heat": 1.9}, {"branch": 2, "at": "q = (0, 1/17, 0)", "equivalent_wavevectors": 2, "frequency_cm-1": 16, "speed_km_per_s": 3.1, "lifetime_ps": 130, "percent_of_heat": 1.8}, {"branch": 3, "at": "q = (0, 1/17, 1/9)", "equivalent_wavevectors": 4, "frequency_cm-1": 36, "speed_km_per_s": 4.6, "lifetime_ps": 29, "percent_of_heat": 1.7}, {"branch": 2, "at": "q = (1/13, 0, 0)", "equivalent_wavevectors": 2, "frequency_cm-1": 16, "speed_km_per_s": 3.0, "lifetime_ps": 120, "percent_of_heat": 1.6}, {"branch": 1, "at": "q = (1/13, 0, −1/9)", "equivalent_wavevectors": 2, "frequency_cm-1": 15, "speed_km_per_s": 2.2, "lifetime_ps": 160, "percent_of_heat": 1.3}, {"branch": 2, "at": "q = (0, 0, 1/9)", "equivalent_wavevectors": 2, "frequency_cm-1": 15, "speed_km_per_s": 2.6, "lifetime_ps": 100, "percent_of_heat": 1.2}], "heat_capacity_weighted_anharmonic_linewidth_percent_of_frequency": 2.7, "cubic_forces_at_classical_thermal_displacements_percent_of_harmonic": 22, "four_phonon_percent_of_heat_carrying_phonons_scattering": 10, "tunnelling_percent_of_conductivity": 4}, "ground_state": {"method": "r²SCAN", "program": "dft", "energy_above_hull_meV_per_atom": 80, "magnetic_order": "none"}, "notes_on_the_results": {"notes": ["The conductivity would be 12% higher without four-phonon scattering, and 2% lower in the relaxation-time approximation.", "Our own correction for the longest sound waves, which phono3py's mesh samples poorly, gives 10% of the conductivity.", "The grains' walls are taken to scatter every phonon. The conductivity in grains includes 0.18 W/(m K) of tunnelling, which was calculated again with the walls' scattering added to the modes' widths. The values by axis within one grain include tunnelling.", "Tunnelling isn't calculated again for the mean values without four-phonon scattering and with one isotope of each element, but is held at 0.18 W/(m K).", "By the fitted force constants, the lowest optical mode at Γ is 88 cm⁻¹, moving the atoms mostly along b, with 93% of its kinetic energy on Hf; and the lowest mode of the waves that double the cell, at q = (1/2, 0, 1/2), is 56 cm⁻¹, moving the atoms mostly along b, with 79% of its kinetic energy on Hf and 21% on S (15% on S2). A mode can be low because its atoms are heavy, so these shares needn't show which atom is held most loosely.", "A separate calculation of its harmonic spectrum, by frozen waves, found no imaginary mode at its own wavevectors.", "The remaining notes are on the crystal's structure and ground state.", "The crystal lies 80 meV per atom above another structure of this formula, one from the Materials Project in space group P-3m1."]}, "run_times": {"this_property": ["Drawing of randomly displaced supercells: 1 s on 4 vCPUs (AMD EPYC).", "r²SCAN single point, 230 runs: from 13 s (18 atoms, 18 k-points) to 37 s (30 atoms, 15 k-points) on 4 vCPUs (AMD EPYC), summing to 82 min.", "r²SCAN single point, 18 runs: from 8 s (30 atoms, 16 k-points) to 22 s (30 atoms, 36 k-points) on 16 vCPUs (AMD EPYC), summing to 3.5 min.", "r²SCAN DFPT permittivity and Born charges with their ground state (6 atoms, 120 k-points, further k-points of its own for the field's response): 14 s on 16 vCPUs (AMD EPYC).", "phono3py and FourPhonon, phonon Boltzmann transport with three-phonon scattering and randomly sampled four-phonon processes, after a fit of force constants to given forces (6 atoms, 1,989 three-phonon q-points): 4.7 min on 16 vCPUs (AMD EPYC).", "Together these used 7.7 vCPU-hours."]}}